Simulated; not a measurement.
{"formula": "NaLi2TlI4", "space_group": "I-42m", "property": "orbital make-up of the electronic states", "method": {"name": "r²SCAN+rVV10, with Löwdin's projections of the states", "program": "our DFT code", "known_error": "In our tests on 61 crystals, our DFT code and VASP agreed within 0.05 eV on a centre and 1 point on a share nine times in ten, but another choice of orbitals often changes a share by 10 to 60% of itself, and typically moves a centre by 0.1 eV, or by 0.3 for an early metal's d and 0.7 for a metal's p."}, "notes": ["Our DFT code projects the states on free atoms' orbitals, made orthogonal by Löwdin's method, and our own script averages over energy, so counts and shares are approximate.", "A shell's centre is the mean energy of the middle 80% of its filled states, over all its element's atoms, and its marks are the means around their 10% and 90% points. Its count includes its share of the bonds, so a formally empty shell has one too.", "Energies are from the valence-band top, and states are counted down to −17 eV. A shell may have gaps between its marks, so its centre is a mean and needn't be a level. Weight in a distant band can pull a mark far out, and the centre too.", "The shares of the highest filled and the lowest empty state are means over any states that are degenerate with them. Those within 0.3 eV can differ, since a flatter band nearby can outweigh that state.", "The rest of the states lies in shells that aren't named, such as most elements' outer s, or in no orbital, as between the atoms. Most metals' empty p shells aren't projected on, so their neighbours' counts and shares take in part of that weight.", "These states are calculated without spin–orbit coupling, which would split I 5p and Tl 6p.", "The remaining notes are on the crystal's structure and ground state.", "Without spin–orbit coupling, the gap in r²SCAN+rVV10 of a halide of Tl or Pb is typically about 10% too narrow.", "With spin–orbit coupling a gap in r²SCAN+rVV10 is usually too narrow, so it needn't be nearer the real one than the gap without."], "structure": {"cell": {"a": 6.731, "c": 14.261}, "sites": [["Na", "2a", 0, 0, 0], ["Li", "4d", 0, 0.5, 0.25], ["Tl", "2b", 0, 0, 0.5], ["I", "8i", 0.2287, 0.2287, 0.1489]], "relaxed_in": "r²SCAN+rVV10", "starting_structure": "a calculated one from the Alexandria database"}, "values": {"filled_shells": {"Tl 6s": {"electrons_per_atom": 2.0, "centre_eV": -4.14, "lower_mark_eV": -4.8, "upper_mark_eV": -0.2}, "Tl 6p": {"electrons_per_atom": 0.9, "centre_eV": null, "lower_mark_eV": null, "upper_mark_eV": -1.1}, "I 5p": {"electrons_per_atom": 5.6, "centre_eV": -1.64, "lower_mark_eV": -2.4, "upper_mark_eV": -0.8}}, "shares_within_0.3_eV_of_the_valence_band_top_percent": {"I 5p": 80, "Tl 6s": 18, "the rest": 1}, "shares_within_0.3_eV_of_the_conduction_band_bottom_percent": {"Tl 6p": 67, "I 5p": 9, "the rest": 24}, "shares_of_the_highest_filled_state_percent": {"I 5p": 81, "Tl 6s": 18, "the rest": 1}, "shares_of_the_lowest_empty_state_percent": {"Tl 6p": 73, "I 5p": 6, "the rest": 22}}, "ground_state": {"method": "r²SCAN+rVV10", "program": "our DFT code", "energy_above_hull_meV_per_atom": 104, "magnetic_order": "none"}, "notes_on_the_results": {"notes": ["Part of Tl 6p lies far down, among the s bands, which pull its lower mark down to −11.7 eV, and can pull its centre too, which comes out at −2.81 eV, so neither is given as a value."]}, "run_times": {"this_property": ["Our DFT code, r²SCAN+rVV10 single point with density of states (8 atoms, 4×4×4 k-mesh, 9×9×9 k-mesh for the density of states): 23 s on 16 vCPUs (Intel Xeon)."]}}